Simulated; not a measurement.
{"formula": "Ca3GeO0.25N0.75", "space_group": "Pm-3m", "property": "random alloy", "of": {"alloy": "Ca3GeO1-xNx", "x": 0.75}, "method": {"name": "r²SCAN on a special quasirandom cell of 80 atoms, at 0 K and without the entropy of mixing", "program": "The DFT code, and icet 4.0 for the arrangement", "known_error": "We have no test on such alloys, and in our tests on eight alloys of two metals, the mixing energy missed the measured or fitted one by 17 meV per atom on average, and by 48 in Cu–Au."}, "notes": ["In our tests two codes' mixing energies differed by up to 1.3 meV per atom, which here would be 0.03 eV in the interaction parameter.", "The cell holds only 4 O atoms, so it is a rough stand-in for a random alloy.", "The distances are means over each shared site's 6 nearest atoms.", "The formation energy is relative to fcc Ca, diamond Ge, N₂ molecules and O₂ molecules."], "structure": {"cell": {"a": 4.77}, "sites": [["Ca", "3c", 0, 0.5, 0.5], ["Ge", "1a", 0, 0, 0], [{"O": 0.25, "N": 0.75}, "1b", 0.5, 0.5, 0.5]], "relaxed_in": "r²SCAN", "starting_structure": "one between the relaxed Ca3GeO and Ca3GeN, both begun in the structure of Ca3GeO, which is a calculated one from the Materials Project"}, "values": {"mixing_energy_meV_per_atom": -9.2, "interaction_parameter_eV_per_shared_site": -0.244, "formation_energy_eV_per_atom": -1.094, "net_spin_moment_μB_per_atom": 0.03, "mean_sizes_of_spin_moments_in_atomic_spheres_μB": {"Ge": 0.09}, "density_g_per_cm3": 3.17, "volume_Å3_per_atom": 21.7, "volume_above_vegards_law_percent": 0.0, "mean_nearest_neighbour_distances_Å": {"Ca–O": 2.4, "Ca–N": 2.38}}, "ground_state": {"method": "r²SCAN", "program": "dft", "energy_above_hull_meV_per_atom": 1}, "notes_on_the_results": {"notes": ["The cell has no gap in r²SCAN, so HSE06 wasn't run.", "By a learned potential, Ca3GeO would distort in this structure and gain 2 meV per atom. Its energy and volume leave that out, while the alloy's cell was free to distort, so the mixing energy may be too low, and the departure from Vegard's law may be the distortion's.", "Among measured and predicted phases the hull is of Ca3GeN (Pm-3m) and Ca6Ge2ON (Fm-3m), and lies 10 meV per atom below the end members in this structure, from which the mixing energy is taken.", "The mixing energy takes the end members on the cell's own k-points, and would be −9.0 meV per atom with them on their usual meshes. In our tests on small cells of metals, the k-points left errors of up to 4 meV per atom in the mixing energy.", "The cell's spins were started in the ferromagnetic order that was found for Ca3GeN. No other start was tried, so a lower state may exist, and a real alloy's spins may be disordered. The mixing energy is taken from each end member's own lowest state, which for Ca3GeO has no moments.", "The structure is the supercell's average, in Ca3GeO's symmetry, and the atoms lie up to 0.07 Å from its sites. A learned potential took the relaxation's first steps, and DFT finished it."]}, "run_times": {"this_property": ["r²SCAN single point, 4 runs (5 atoms): from 4 s (108 k-points, light settings) to 6 s (500 k-points) on 4 vCPUs (AMD EPYC), summing to 21 s.", "r²SCAN relaxation (5 atoms, 256 k-points, 3 steps): 6 s on 4 vCPUs (AMD EPYC).", "r²SCAN single point with band energies, 4 runs (5 atoms, 256 k-points): from 5 s (bands at 2 k-points) to 8 s (bands at 55 k-points) on 4 vCPUs (AMD EPYC), summing to 23 s.", "The learned potential PET-MAD, first guess at the structure, which DFT may not use (5 atoms): 12 s on 4 vCPUs (AMD EPYC).", "r²SCAN single point, 10 runs: from 5 s (5 atoms, 500 k-points, light settings) to 77 s (5 atoms, 960 k-points, spin-polarised) on 4 vCPUs (Intel Xeon), summing to 3.6 min.", "r²SCAN single point, 2 runs (spin-polarised): 6 s (10 atoms, 432 k-points) and 86 min (80 atoms, 60 k-points) on 16 vCPUs.", "r²SCAN relaxation (5 atoms, 500 k-points, spin-polarised, 4 steps): 16 s on 4 vCPUs (Intel Xeon).", "r²SCAN relaxation, 2 runs (80 atoms, 3×3×3 k-mesh, spin-polarised, 4 steps): 24 to 25 min each on 16 vCPUs (Intel Xeon).", "r²SCAN single point with band energies (5 atoms, 864 k-points, bands at 85 k-points, spin-polarised): 30 s on 4 vCPUs (Intel Xeon).", "The learned potential PET-OMat, relaxations of the shaken end members, with the choice of their supercell (80 atoms): 62 s on 4 vCPUs (Intel Xeon).", "icet and the learned potential PET-OMat, search for a special quasirandom structure, and its relaxation to start DFT from (80 atoms): 30 s on 4 vCPUs (Intel Xeon).", "Together these used 36 vCPU-hours.", "Its runs, timed or not, include those on its pure end members."]}}